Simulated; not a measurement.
{"formula": "CaLaMg4", "space_group": "Imm2", "property": "optical response and colour of a metal", "method": {"name": "r²SCAN", "program": "dft", "known_error": "In our tests on 21 metals, its reflectance near 633 nm missed the measured one by 4 percentage points in the median, but by 19 to 28 in copper, TiN and AuAl₂, and in an earlier test by 38 in VN."}, "notes": ["The spectrum is that of independent particles, without local fields or spin–orbit coupling. The free electrons' damping isn't calculated, but taken as 0.1 eV. The transitions between bands are smeared by 0.1 eV, and their lifetimes, which would smooth peaks and dips, are left out.", "A reflectance is a flat surface's at normal incidence, and the colour is that of its mirror reflection in daylight. They and ε are means over polarisations. The film is free-standing and has that mean ε, and the sunlight is AM1.5G. The sphere is far smaller than the wavelength, and a value for a range is a mean over photon energy. The dip is the lowest clear local minimum from 390 to 750 nm, and its place is only rough.", "r²SCAN misplaces the f levels of La, so the transitions from or to them are unreliable.", "The lowest plasmon is taken as the first energy at which ε₁ rises through zero with an ε₂ under 2, or under 5 if that zero is sharp. The strongest peak of energy loss can lie far higher. Over 8 eV ε₁ often grazes zero, so the plasmon can be many eV wide, and another zero could have counted. Its energy hasn't been tested against measurement."], "caution": "The crystal's structure or ground state is in some doubt; see the notes after the results.", "values": {"unscreened_plasma_energy_of_free_electrons_eV": 3.29, "least_unscreened_plasma_energy_over_polarisations_eV": 2.78, "polarisation_of_plasmon_and_onset": "along a", "lowest_plasmon_eV": 10.03, "interband_onset_eV": null, "reflectance_percent": {"450 nm": 58, "550 nm": 67, "633 nm": 70, "650 nm": 71}, "permittivity_at_633_nm": {"ε1": -12, "ε2": 11}, "dip_in_reflectance": {"wavelength_nm": 400, "reflectance_percent": 47}, "interband_ε2": {"0.5 eV": 82, "0.75 eV": 69, "1 eV": 48, "1.25 eV": 25, "1.5 eV": 18, "2 eV": 10, "3 eV": 5.8, "5 eV": 4.1}, "plasmonic_quality_−ε1/ε2_at_633_nm": 1.1, "colour_CIELAB": {"L*": 86, "a*": -1, "b*": 8, "C*": 8}, "sunlight_absorbed_by_an_opaque_piece_percent": 31, "daylight_through_a_10_nm_film_percent": 41, "width_of_hyperbolic_range_eV": 0.0, "absorption_of_a_small_sphere_in_water_um2_per_um3": {"400 to 700 nm": 33, "700 to 1350 nm": 4.7}, "mean_interband_ε2_from_800_to_2500_nm": 46}, "structure": {"cell": {"a": 5.253, "b": 7.892, "c": 8.635}, "sites": [["Ca", "2a", 0, 0, 0], ["La", "2b", 0, 0.5, 0.082], ["Mg", "4d", 0, 0.1942, 0.3733], ["Mg", "4d", 0, 0.297, 0.7044]], "relaxed_in": "r²SCAN", "starting_structure": "a calculated one from the Open Quantum Materials Database"}, "ground_state": {"method": "r²SCAN", "program": "dft", "energy_above_hull_meV_per_atom": 97, "magnetic_order": "none"}, "notes_on_the_results": {"notes": ["The free electrons' plasma energy is 3.29 eV (3.6 along a, 3.5 along b and 2.8 along c). The plasmon is given for light polarised along a, where the crystal conducts best. With the transitions between bands, the lowest plasmon lies at 10.03 eV, where that polarisation's ε₁ rises through zero and ε₂, with the free electrons' part, is 0.13.", "For light polarised along a, the ε₂ of the transitions between bands is already over 1 at 0.3 eV, the lowest energy that is looked at, so no onset is given. A clear window, in which it stays under 1 just above the plasmon, is looked for only where the plasmon lies under 5 eV.", "At 633 nm, by axis, ε is −8.6 + 12i along a, −12 + 10i along b and −14 + 9.8i along c. Depending on the polarisation, it reflects 64% along a, 71% along b and 77% along c, a contrast of 13 points.", "The absorption of a small sphere of it in water has no strong, clear peak between 0.5 and 5 eV, but rises to 135 μm² per μm³ by 5 eV. The sphere's plasmon needs ε₁ near −3.5 and a small ε₂.", "From 0.3 eV, the lowest energy that is looked at, to 0.66 eV, ε₁ is negative for one polarisation and positive for another. But to count as hyperbolic it has to be larger in size than ε₂ in both, and no such range is 0.05 eV wide. Within that stretch it comes nearest at 0.55 eV, where ε is −41 + 64i along a, −21 + 83i along b and 9.7 + 100i along c.", "The remaining notes are on the crystal's structure and ground state.", "Another structure of this formula, one from Alexandria in space group F-43m, lies 92 meV per atom below the crystal."]}, "run_times": {"this_property": ["r²SCAN single point with independent-particle optics (6 atoms, 360 k-points, 98 bands, k·p interpolation between the k-points): 2.4 min on 4 vCPUs (Intel Xeon)."]}}